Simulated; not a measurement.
{"formula": "TiTaB3", "space_group": "Cmcm", "property": "orbital make-up of the electronic states", "method": {"name": "r²SCAN, with Löwdin's projections of the states", "program": "our DFT code", "known_error": "In our tests on 61 crystals, our DFT code and VASP agreed within 0.05 eV on a centre and 1 point on a share nine times in ten, but another choice of orbitals often changes a share by 10 to 60% of itself, and typically moves a centre by 0.1 eV, or by 0.3 for an early metal's d and 0.7 for a metal's p."}, "notes": ["Our DFT code projects the states on free atoms' orbitals, made orthogonal by Löwdin's method, and our own script averages over energy, so counts and shares are approximate.", "A shell's centre is the mean energy of the middle 80% of its filled states, over all its element's atoms, and its marks are the means around their 10% and 90% points. Its count includes its share of the bonds, so a formally empty shell has one too.", "Energies are from the Fermi level, and states are counted down to −17 eV. A shell may have gaps between its marks, so its centre is a mean and needn't be a level. Weight in a distant band can pull a mark far out, and the centre too.", "Densities of states are of both spins, and are converged to about 5%, except beside narrow peaks and in dips. Those at the Fermi level are averaged over about 0.1 eV, so beside a steep edge they take in its tail.", "The rest of the states lies in shells that aren't named, such as most elements' outer s, or in no orbital, as between the atoms. Most metals' empty p shells aren't projected on, so their neighbours' counts and shares take in part of that weight.", "These states are calculated without spin–orbit coupling, which would split Ta 5d."], "structure": {"cell": {"a": 3.259, "b": 19.193, "c": 3.077}, "sites": [["Ti", "4c", 0, 0.0681, 0.25], ["Ta", "4c", 0, 0.7974, 0.25], ["B", "4c", 0, 0.3868, 0.25], ["B", "4c", 0, 0.4774, 0.25], ["B", "4c", 0, 0.6626, 0.25]], "relaxed_in": "r²SCAN", "starting_structure": "a calculated one from the Alexandria database"}, "values": {"filled_shells": {"Ti 3d": {"electrons_per_atom": 2.9, "centre_eV": -3.24, "lower_mark_eV": -8.1, "upper_mark_eV": -0.9}, "Ta 5d": {"electrons_per_atom": 3.9, "centre_eV": -3.56, "lower_mark_eV": -7.8, "upper_mark_eV": -1.2}, "B 2p": {"electrons_per_atom": 2.6, "centre_eV": -5.21, "lower_mark_eV": -9.8, "upper_mark_eV": -2.6}}, "states_at_the_fermi_level_per_eV_per_atom": 0.15, "mean_states_per_eV_per_atom_in_ranges_from_the_fermi_level": {"−1.5 to 0 eV": 0.18, "−0.3 to 0 eV": 0.12, "0 to 0.3 eV": 0.21, "0 to 1.5 eV": 0.31}, "shares_at_the_fermi_level_percent": {"Ta 5d": 41, "Ti 3d": 41, "B 2p": 16, "the rest": 3}, "states_at_the_fermi_level_per_eV_per_atom_of_its_element": {"Ti 3d": 0.3, "Ta 5d": 0.3, "B 2p": 0.038}}, "ground_state": {"method": "r²SCAN", "program": "our DFT code", "energy_above_hull_meV_per_atom": 16, "magnetic_order": "none"}, "notes_on_the_results": {"notes": ["Within 1.5 eV of the Fermi level the density of states, per eV and atom and averaged over about 0.1 eV, is highest (0.44) at the upper end of that range. Within 1.5 eV of the Fermi level it is lowest (0.12) at −0.20 eV."]}, "run_times": {"this_property": ["Our DFT code, r²SCAN single point with density of states (10 atoms, 1,452 k-points, 8,400-point k-mesh for the density of states): 31 s on 16 vCPUs (AMD EPYC)."]}}